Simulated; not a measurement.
{"series": "Loss of L from AlMe3L as a neutral molecule, in the gas", "what_changes": "the ligand L", "about": "These values are gathered from the members' own records, and the series may have further members that aren't given here. A pair of members is compared in the methods that have both. The methods disagree on it if two put it in opposite orders, each by more than any stated margin, and it's otherwise too close to tell if one is within that margin. Signs are counted likewise. A percentage is null where the mean size is within the margin. Agreement between methods doesn't show that they're right.", "quantities": [{"quantity": "the reaction's enthalpy at 298 K, in kJ/mol", "methods_and_checks": ["Single points, in Gaussian bases, on PBE0-D3(BJ) structures, with shared vibrational and spin–orbit terms. CCSD(T) is in a triple-zeta basis, with MP2's correction to quadruple zeta. A member may never have been made. The check that follows covers only the members that are marked as within it. On 25 measured binding enthalpies of neutral ligands (mostly CO on transition metals, and amines and ethers on group 13), ωB97M-V is off by a mean of 13 kJ/mol (12%), and misses the marks that were set beforehand."], "members": [{"member": "AlMe3(C2H4) (L = C2H4, ethylene)", "note": "It's within the check. In the lowest form found, C2H4 is only loosely held, over 1.3 times the sum of the covalent radii from the centre.", "ωB97M-V": 32.4, "PBE0-D3(BJ)": 34.6, "r²SCAN-D4": 34.7, "ωB97M(2)": 29.6, "CCSD(T)": 29.2}, {"member": "AlMe3(CO) (L = CO, carbonyl)", "note": "It's within the check.", "ωB97M-V": 25.8, "PBE0-D3(BJ)": 36.0, "r²SCAN-D4": 39.7, "ωB97M(2)": 27.3, "CCSD(T)": 26.6}, {"member": "AlMe3(PH3) (L = PH3, phosphine)", "note": "It's within the check.", "ωB97M-V": 37.8, "PBE0-D3(BJ)": 47.6, "r²SCAN-D4": 45.0, "ωB97M(2)": 39.0, "CCSD(T)": 40.1}, {"member": "AlMe3(PMe3) (L = PMe3, trimethylphosphine)", "note": "It's within the check.", "ωB97M-V": 84.0, "PBE0-D3(BJ)": 97.4, "r²SCAN-D4": 93.9, "ωB97M(2)": 84.7, "CCSD(T)": 86.4}, {"member": "AlMe3(AsH3) (L = AsH3, arsine)", "note": "It's within the check.", "ωB97M-V": 29.3, "PBE0-D3(BJ)": 36.6, "r²SCAN-D4": 32.5, "ωB97M(2)": 30.4, "CCSD(T)": 31.1}, {"member": "AlMe3(NH3) (L = NH3, ammine)", "note": "It's within the check.", "ωB97M-V": 95.9, "PBE0-D3(BJ)": 98.3, "r²SCAN-D4": 100.1, "ωB97M(2)": 96.3, "CCSD(T)": 98.1}, {"member": "AlMe3(NH2Me) (L = NH2Me, methylamine)", "note": "It's within the check.", "ωB97M-V": 109.5, "PBE0-D3(BJ)": 110.7, "r²SCAN-D4": 112.8, "ωB97M(2)": 110.1, "CCSD(T)": 112.7}, {"member": "AlMe3(NHMe2) (L = NHMe2, dimethylamine)", "note": "It's within the check.", "ωB97M-V": 115.8, "PBE0-D3(BJ)": 114.8, "r²SCAN-D4": 117.0, "ωB97M(2)": 116.5, "CCSD(T)": 119.9}, {"member": "AlMe3(NMe3) (L = NMe3, trimethylamine)", "note": "It's within the check.", "ωB97M-V": 116.6, "PBE0-D3(BJ)": 112.6, "r²SCAN-D4": 115.1, "ωB97M(2)": 116.8, "CCSD(T)": 120.6}, {"member": "AlMe3(py) (L = py, pyridine)", "note": "It's within the check.", "ωB97M-V": 108.1, "PBE0-D3(BJ)": 109.4, "r²SCAN-D4": 112.2, "ωB97M(2)": 109.3, "CCSD(T)": 111.4}, {"member": "AlMe3(NCMe) (L = NCMe, acetonitrile)", "note": "It's within the check. ", "ωB97M-V": 68.4, "PBE0-D3(BJ)": 72.0, "r²SCAN-D4": 75.8, "ωB97M(2)": 69.2, "CCSD(T)": 70.6}, {"member": "AlMe3(OH2) (L = OH2, aqua)", "note": "It's within the check.", "ωB97M-V": 65.3, "PBE0-D3(BJ)": 64.0, "r²SCAN-D4": 68.5, "ωB97M(2)": 63.9, "CCSD(T)": 65.3}, {"member": "AlMe3(OMe2) (L = OMe2, dimethyl ether)", "note": "It's within the check.", "ωB97M-V": 83.5, "PBE0-D3(BJ)": 78.1, "r²SCAN-D4": 82.8, "ωB97M(2)": 82.7, "CCSD(T)": 86.4}, {"member": "AlMe3(thf) (L = thf, tetrahydrofuran)", "note": "It's within the check.", "ωB97M-V": 95.4, "PBE0-D3(BJ)": 90.2, "r²SCAN-D4": 95.3, "ωB97M(2)": 94.2, "CCSD(T)": 97.8}, {"member": "AlMe3(SMe2) (L = SMe2, dimethyl sulfide)", "note": "It's within the check.", "ωB97M-V": 70.3, "PBE0-D3(BJ)": 76.2, "r²SCAN-D4": 75.5, "ωB97M(2)": 70.0, "CCSD(T)": 71.6}], "agreement": {"margin": 4.0, "all methods": {"on_each_member's_sign": {"agree": 15, "disagree": 0}, "on_each_pair's_order": {"agree": 91, "disagree": 3, "too_close_to_tell": 11}}, "PBE0-D3(BJ) against ωB97M-V": {"on_each_member's_sign": {"agree": 15, "disagree": 0}, "on_each_pair's_order": {"agree": 91, "disagree": 1, "too_close_to_tell": 13}, "mean_difference": 2.69, "mean_absolute_difference_as_percent_of_the_mean_size": 6.5, "mean_absolute_difference_in_changes_between_members_as_percent_of_their_mean_size": 17.9}, "r²SCAN-D4 against ωB97M-V": {"on_each_member's_sign": {"agree": 15, "disagree": 0}, "on_each_pair's_order": {"agree": 93, "disagree": 1, "too_close_to_tell": 11}, "mean_difference": 4.19, "mean_absolute_difference_as_percent_of_the_mean_size": 5.9, "mean_absolute_difference_in_changes_between_members_as_percent_of_their_mean_size": 12.3}, "ωB97M(2) against ωB97M-V": {"on_each_member's_sign": {"agree": 15, "disagree": 0}, "on_each_pair's_order": {"agree": 96, "disagree": 0, "too_close_to_tell": 9}, "mean_difference": 0.127, "mean_absolute_difference_as_percent_of_the_mean_size": 1.3, "mean_absolute_difference_in_changes_between_members_as_percent_of_their_mean_size": 3.5}, "CCSD(T) against ωB97M-V": {"on_each_member's_sign": {"agree": 15, "disagree": 0}, "on_each_pair's_order": {"agree": 96, "disagree": 0, "too_close_to_tell": 9}, "mean_difference": 1.98, "mean_absolute_difference_as_percent_of_the_mean_size": 3.2, "mean_absolute_difference_in_changes_between_members_as_percent_of_their_mean_size": 5.0}}}, {"quantity": "the length of the bond that breaks, in Å", "methods_and_checks": ["Relaxed in PBE0-D3(BJ), in the DFT code. On 33 measured gas-phase bond lengths, PBE0-D3(BJ) is off by a mean of 0.009 Å (0.5%), and passes the marks that were set beforehand."], "members": [{"member": "AlMe3(CO) (L = CO, carbonyl)", "PBE0-D3(BJ)": 2.212}, {"member": "AlMe3(PH3) (L = PH3, phosphine)", "PBE0-D3(BJ)": 2.581}, {"member": "AlMe3(PMe3) (L = PMe3, trimethylphosphine)", "PBE0-D3(BJ)": 2.485}, {"member": "AlMe3(AsH3) (L = AsH3, arsine)", "PBE0-D3(BJ)": 2.713}, {"member": "AlMe3(NH3) (L = NH3, ammine)", "PBE0-D3(BJ)": 2.078}, {"member": "AlMe3(NH2Me) (L = NH2Me, methylamine)", "PBE0-D3(BJ)": 2.066}, {"member": "AlMe3(NHMe2) (L = NHMe2, dimethylamine)", "PBE0-D3(BJ)": 2.073}, {"member": "AlMe3(NMe3) (L = NMe3, trimethylamine)", "PBE0-D3(BJ)": 2.093}, {"member": "AlMe3(py) (L = py, pyridine)", "PBE0-D3(BJ)": 2.057}, {"member": "AlMe3(NCMe) (L = NCMe, acetonitrile)", "PBE0-D3(BJ)": 2.058}, {"member": "AlMe3(OH2) (L = OH2, aqua)", "PBE0-D3(BJ)": 2.061}, {"member": "AlMe3(OMe2) (L = OMe2, dimethyl ether)", "PBE0-D3(BJ)": 2.023}, {"member": "AlMe3(thf) (L = thf, tetrahydrofuran)", "PBE0-D3(BJ)": 1.991}, {"member": "AlMe3(SMe2) (L = SMe2, dimethyl sulfide)", "PBE0-D3(BJ)": 2.493}]}]}